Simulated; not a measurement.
{"material": "amorphous SiO₂/largely crystalline HfO₂ with an oxide layer of 50% Sr and 50% Zr", "family": "dipole layers between amorphous silica and largely crystalline hafnia", "design": {"dopant": "Zr", "codopant": "Sr", "share": 50}, "added_cations_1e14_per_cm2": {"Sr": 3.63, "Zr": 3.63}, "method": "Learned potentials made this structure. NEP89 quenched the two films, and PET-MAD relaxed them, and then, with every mass set to 25 u, melted the middle of the stack at 5000 K, held it at 3200 K for 4.5 ps, cooled it to 1400 K in 9 ps and then to 100 K, and relaxed it. r²SCAN at 500 eV (PAW, Γ point, dipole correction) then relaxed it for up to 12 steps, towards 0.12 eV/Å. Atoms tagged 0 stayed where the potentials put them, and those tagged 2 moved as one body. The undoped stacks' and crystalline oxides' values were calculated beforehand in the DFT code, with the same PAW files. A threshold shift is the vacuum step of a blank, which is the same stack with a layer of HfO₂, less this stack's.", "check_against_measurements": "This method missed its check: for six elements, differences between mean shifts were 0.32 V off, where 0.25 was allowed and predicting no change gives 0.44. That supports a large change's direction, and not its size. The other quantities are unchecked. Measured with Sr alone, in other stacks: the most negative of five caps of unknown dose (Kirsch et al., Applied Physics Letters, 2008), whose shifts were 0.25 to 0.6 V in size (Sivasubramani et al., VLSI Symposium 2007). No measured shift was compared for Zr.", "limits": "There is no silicon channel, gate metal or fixed charge, and the layer was put at the interface by hand. The potentials have no explicit long-range electrostatics. PET-MAD's energies favour large dipoles more than r²SCAN's do, so it probably exaggerates differences between layers. The slab's free faces can set its gap. The melt's height is fixed by an assumed volume for each oxide, which the added thickness mostly repeats.", "note": "This is one small glass. Its step scatters from glass to glass by 0.6 to 1.2 V, depending on the layer, so only the mean of many is a prediction. A state's shares are as the DFT code divides it among the atoms, and another division would give other shares.", "zero_of_the_shifts": "The blank only adds HfO₂ to HfO₂, which should shift nothing, yet its vacuum step lies 0.26 ± 0.05 V from that of the stack with no layer, for an unknown cause. So the zero of these shifts is unsure by about that much, and those from the blank were mostly more negative than the measured ones.", "threshold_shift_of_all_cells_V": {"mean": -0.602, "standard_error": 0.078, "cells": 128, "mean_from_the_stack_with_no_layer": -0.338}, "r2SCAN": {"vacuum_step_hafnia_less_silica_eV": -1.065, "slab_gap_eV": 4.067, "highest_filled_state_shares": {"O": 0.95, "Si": 0.0, "Hf": 0.05, "Sr": 0.0, "Zr": 0.0}, "lowest_empty_state_shares": {"O": 0.33, "Si": 0.02, "Hf": 0.11, "Sr": 0.01, "Zr": 0.53}, "threshold_shift_V": -0.637, "largest_force_left_eV_per_angstrom": 0.081, "dopants": {"Sr": {"effective_coordination_number": 5.63, "oxygen_bond_angstrom": 2.568, "share_of_its_oxygens_on_Si": 0.52, "share_of_its_oxygens_on_Hf": 0.57}, "Zr": {"effective_coordination_number": 5.48, "oxygen_bond_angstrom": 2.102, "share_of_its_oxygens_on_Si": 0.57, "share_of_its_oxygens_on_Hf": 0.48}}, "Si_O_Si_bridges": 40, "oxygens_on_one_Si": 16, "O_O_bonds": 0}, "structure_from_the_learned_potentials": {"cell_angstrom": [10.5, 10.5, 29.0], "elements": "O O O O O Si Si Si Si O Si Si O O O O O O O O Si Si O O Si Si O O O O Si O O Si Si O O Si O O Si Si Si Si O Si O O O O O O Si Si O O O Si O O O O O Si O O O O O Si O O Hf O Hf Hf Hf Hf O O O O O O O O O O O Hf O O O O O O O O O O O O O O Hf Hf Hf O O O O O Hf Hf Hf O O O O O Hf Hf Hf Hf Hf Hf O Hf O Hf Hf O O O O O Hf Hf O O Hf O O O Sr O O O Zr O Zr O Sr Zr Sr O Sr O O O O O O Zr", "tags": "01101001111001001110010101100011110000111111101110000111000000000011100122111121112121122122212112121221121221212121121212212222112211112122211211111111111111111111", "positions_angstrom": [[1.5, 6.109, 8.521], [0.96, 9.859, 10.866], [2.994, 0.117, 15.389], [9.453, 1.032, 5.194], [10.318, 8.382, 12.727], [4.208, 8.184, 6.199], [9.647, 2.476, 5.989], [9.201, 4.237, 14.089], [0.684, 8.346, 11.396], [3.807, 9.554, 10.45], [8.067, 4.435, 9.441], [3.072, 6.487, 8.388], [7.533, 4.379, 7.891], [9.828, 1.344, 13.897], [8.498, 3.562, 5.576], [2.8, 2.696, 7.513], [1.905, 1.438, 9.62], [8.917, 3.499, 12.658], [3.892, 7.6, 14.613], [9.347, 2.106, 7.552], [7.524, 4.675, 6.304], [9.47, 1.954, 12.473], [7.769, 8.031, 7.633], [1.41, 5.982, 16.092], [6.704, 9.218, 7.663], [10.471, 6.518, 8.842], [7.334, 5.143, 10.713], [3.265, 4.152, 5.429], [8.193, 6.123, 5.92], [9.105, 8.671, 5.393], [1.215, 4.486, 15.481], [4.453, 2.181, 16.423], [9.611, 0.566, 9.6], [7.025, 1.937, 10.902], [9.963, 10.041, 5.706], [0.976, 9.902, 5.186], [5.645, 8.907, 6.478], [2.952, 1.328, 8.378], [5.666, 3.375, 14.147], [8.029, 5.352, 14.104], [5.173, 7.558, 13.661], [3.656, 8.027, 11.037], [0.581, 0.8, 10.312], [5.836, 2.528, 15.498], [9.527, 5.225, 9.215], [2.338, 2.895, 5.957], [6.181, 0.596, 10.547], [3.69, 6.868, 9.882], [2.552, 3.676, 15.018], [3.351, 7.867, 7.552], [0.69, 3.065, 5.825], [9.98, 10.101, 7.328], [4.397, 5.188, 6.067], [5.066, 10.255, 9.735], [5.911, 9.066, 9.057], [4.39, 5.092, 18.095], [5.934, 4.643, 5.864], [2.359, 10.478, 5.801], [3.961, 5.355, 7.636], [3.424, 9.337, 5.379], [2.252, 0.192, 7.433], [2.692, 1.472, 5.207], [4.458, 0.77, 8.642], [8.807, 7.499, 6.526], [10.143, 7.243, 7.389], [4.354, 6.725, 5.452], [0.009, 7.508, 10.144], [6.035, 2.937, 11.625], [7.937, 2.796, 9.836], [9.003, 0.622, 8.109], [7.481, 0.161, 7.68], [2.213, 7.842, 11.773], [3.971, 5.002, 23.385], [5.121, 3.251, 23.81], [8.106, 8.683, 19.632], [2.984, 5.042, 19.689], [7.84, 8.202, 16.274], [0.22, 10.241, 18.279], [10.371, 3.26, 23.814], [1.765, 1.558, 18.088], [1.586, 6.769, 19.978], [1.533, 3.166, 20.181], [2.679, 3.258, 23.76], [9.216, 6.779, 16.395], [5.442, 5.002, 21.996], [9.488, 4.782, 17.93], [9.391, 6.838, 19.49], [5.441, 8.504, 21.993], [10.368, 10.26, 23.809], [5.686, 3.341, 18.468], [7.926, 10.258, 23.759], [7.968, 8.508, 21.802], [5.442, 1.505, 21.991], [4.873, 8.078, 12.12], [2.677, 10.255, 23.756], [0.425, 0.324, 16.25], [8.76, 3.366, 15.398], [2.721, 1.51, 21.801], [6.351, 3.731, 16.505], [2.719, 8.509, 21.797], [4.12, 6.767, 20.024], [5.118, 10.254, 23.806], [5.116, 6.752, 23.808], [6.849, 1.276, 15.494], [5.528, 6.817, 18.491], [1.307, 10.26, 22.283], [2.907, 1.371, 19.78], [7.97, 5.006, 21.804], [10.367, 6.757, 23.81], [6.765, 8.521, 18.004], [7.925, 6.761, 23.759], [6.89, 10.239, 20.205], [6.56, 3.254, 22.284], [8.034, 1.456, 19.672], [1.31, 3.261, 22.285], [3.956, 10.308, 19.27], [6.866, 6.876, 20.139], [7.971, 1.51, 21.803], [6.586, 1.577, 18.28], [7.928, 3.258, 23.761], [0.363, 6.592, 18.046], [3.969, 8.503, 23.382], [9.22, 8.507, 23.387], [8.37, 5.074, 19.801], [6.556, 6.754, 22.285], [9.223, 5.007, 23.388], [2.675, 6.759, 23.752], [3.974, 1.504, 23.385], [9.378, 10.347, 19.848], [0.284, 3.192, 18.511], [6.558, 10.256, 22.284], [0.191, 8.509, 21.997], [4.021, 3.064, 19.576], [9.311, 3.23, 19.924], [6.493, 6.533, 16.414], [4.071, 8.054, 17.862], [9.223, 1.509, 23.388], [2.908, 8.451, 19.492], [0.193, 1.513, 21.997], [2.72, 5.004, 21.799], [1.305, 6.758, 22.281], [1.329, 8.458, 17.978], [6.793, 3.306, 20.19], [0.191, 5.008, 21.995], [5.076, 10.238, 17.068], [6.978, 5.057, 18.393], [8.53, 9.769, 15.262], [0.222, 1.871, 11.484], [7.946, 5.084, 16.493], [9.41, 1.566, 17.922], [2.316, 1.745, 16.024], [5.419, 5.955, 13.307], [4.283, 5.328, 15.53], [9.05, 1.151, 15.775], [8.141, 9.363, 12.892], [1.485, 4.899, 18.365], [1.692, 8.561, 14.946], [0.632, 3.246, 16.416], [9.188, 8.981, 17.782], [0.226, 4.685, 14.18], [8.135, 1.2, 11.911], [1.514, 10.217, 20.056], [6.51, 8.264, 14.294], [6.613, 4.575, 12.609]]}, "structure_after_r2SCAN": {"cell_angstrom": [10.5, 10.5, 29.0], "elements": "O O O O O Si Si Si Si O Si Si O O O O O O O O Si Si O O Si Si O O O O Si O O Si Si O O Si O O Si Si Si Si O Si O O O O O O Si Si O O O Si O O O O O Si O O O O O Si O O Hf O Hf Hf Hf Hf O O O O O O O O O O O Hf O O O O O O O O O O O O O O Hf Hf Hf O O O O O Hf Hf Hf O O O O O Hf Hf Hf Hf Hf Hf O Hf O Hf Hf O O O O O Hf Hf O O Hf O O O Sr O O O Zr O Zr O Sr Zr Sr O Sr O O O O O O Zr", "tags": "01101001111001001110010101100011110000111111101110000111000000000011100122111121112121122122212112121221121221212121121212212222112211112122211211111111111111111111", "positions_angstrom": [[1.5, 6.109, 8.521], [0.923, 9.878, 10.94], [3.004, 0.01, 15.342], [9.453, 1.032, 5.194], [10.309, 8.308, 12.731], [4.208, 8.184, 6.199], [9.647, 2.476, 5.989], [9.191, 4.196, 14.034], [0.675, 8.335, 11.402], [3.799, 9.544, 10.44], [8.086, 4.429, 9.432], [3.072, 6.487, 8.388], [7.533, 4.379, 7.891], [9.838, 1.307, 13.831], [8.498, 3.562, 5.576], [2.8, 2.696, 7.513], [1.911, 1.413, 9.621], [8.856, 3.464, 12.611], [3.886, 7.542, 14.572], [9.347, 2.106, 7.552], [7.524, 4.675, 6.304], [9.452, 1.937, 12.427], [7.769, 8.031, 7.633], [1.414, 5.881, 15.998], [6.704, 9.218, 7.663], [10.476, 6.524, 8.839], [7.35, 5.142, 10.692], [3.265, 4.152, 5.429], [8.193, 6.123, 5.92], [9.105, 8.671, 5.393], [1.224, 4.393, 15.372], [4.458, 2.105, 16.305], [9.618, 0.547, 9.593], [7.024, 1.921, 10.861], [9.963, 10.041, 5.706], [0.976, 9.902, 5.186], [5.645, 8.907, 6.478], [2.952, 1.328, 8.378], [5.697, 3.316, 14.069], [8.033, 5.323, 14.072], [5.169, 7.516, 13.629], [3.651, 8.017, 11.023], [0.58, 0.8, 10.316], [5.852, 2.456, 15.415], [9.541, 5.224, 9.203], [2.338, 2.895, 5.957], [6.189, 0.57, 10.52], [3.693, 6.858, 9.873], [2.562, 3.591, 14.9], [3.351, 7.867, 7.552], [0.69, 3.065, 5.825], [9.98, 10.101, 7.328], [4.397, 5.188, 6.067], [5.058, 10.242, 9.726], [5.9, 9.051, 9.046], [4.409, 5.018, 18.012], [5.934, 4.643, 5.864], [2.359, 10.478, 5.801], [3.961, 5.355, 7.636], [3.424, 9.337, 5.379], [2.252, 0.192, 7.433], [2.692, 1.472, 5.207], [4.458, 0.77, 8.642], [8.807, 7.499, 6.526], [10.143, 7.243, 7.389], [4.354, 6.725, 5.452], [0.012, 7.535, 10.122], [6.014, 2.925, 11.543], [7.961, 2.785, 9.816], [9.003, 0.622, 8.109], [7.481, 0.161, 7.68], [2.208, 7.84, 11.753], [3.991, 4.933, 23.293], [5.141, 3.182, 23.718], [8.122, 8.614, 19.543], [3.002, 4.962, 19.599], [7.85, 8.132, 16.187], [0.235, 10.155, 18.184], [10.391, 3.192, 23.722], [1.793, 1.495, 17.987], [1.6, 6.696, 19.885], [1.553, 3.091, 20.088], [2.699, 3.189, 23.669], [9.22, 6.709, 16.328], [5.461, 4.933, 21.904], [9.508, 4.7, 17.85], [9.399, 6.769, 19.388], [5.46, 8.435, 21.902], [10.387, 10.19, 23.717], [5.705, 3.271, 18.391], [7.946, 10.189, 23.668], [7.988, 8.439, 21.71], [5.462, 1.436, 21.899], [4.874, 8.052, 12.093], [2.696, 10.186, 23.665], [0.435, 0.247, 16.163], [8.766, 3.318, 15.339], [2.74, 1.441, 21.71], [6.357, 3.656, 16.429], [2.738, 8.44, 21.705], [4.132, 6.695, 19.938], [5.138, 10.185, 23.714], [5.136, 6.683, 23.717], [6.875, 1.212, 15.397], [5.542, 6.752, 18.411], [1.326, 10.191, 22.192], [2.92, 1.298, 19.686], [7.989, 4.937, 21.712], [10.387, 6.688, 23.718], [6.777, 8.453, 17.917], [7.944, 6.692, 23.668], [6.909, 10.17, 20.108], [6.58, 3.185, 22.192], [8.055, 1.38, 19.58], [1.33, 3.192, 22.194], [3.971, 10.236, 19.185], [6.879, 6.812, 20.052], [7.991, 1.441, 21.711], [6.609, 1.513, 18.184], [7.948, 3.189, 23.669], [0.378, 6.506, 17.957], [3.989, 8.434, 23.29], [9.239, 8.438, 23.296], [8.394, 4.996, 19.715], [6.576, 6.685, 22.193], [9.242, 4.938, 23.296], [2.695, 6.69, 23.661], [3.994, 1.435, 23.293], [9.402, 10.273, 19.762], [0.304, 3.114, 18.419], [6.577, 10.186, 22.192], [0.21, 8.44, 21.906], [4.041, 2.986, 19.49], [9.34, 3.158, 19.842], [6.501, 6.466, 16.336], [4.082, 7.986, 17.78], [9.243, 1.44, 23.297], [2.92, 8.381, 19.404], [0.212, 1.444, 21.906], [2.74, 4.935, 21.708], [1.324, 6.689, 22.189], [1.343, 8.374, 17.882], [6.819, 3.24, 20.098], [0.21, 4.939, 21.904], [5.078, 10.152, 16.966], [6.995, 4.989, 18.315], [8.558, 9.702, 15.181], [0.205, 1.913, 11.44], [7.951, 5.017, 16.429], [9.43, 1.49, 17.839], [2.332, 1.657, 15.924], [5.431, 5.922, 13.27], [4.28, 5.252, 15.461], [9.064, 1.084, 15.705], [8.127, 9.315, 12.837], [1.508, 4.821, 18.28], [1.676, 8.479, 14.886], [0.646, 3.165, 16.317], [9.198, 8.92, 17.692], [0.23, 4.594, 14.075], [8.126, 1.171, 11.868], [1.532, 10.15, 19.959], [6.497, 8.233, 14.258], [6.616, 4.537, 12.568]]}, "run_times": ["melt and quench of 2 cells with the learned potential PET-MAD, 64 runs (164 atoms): 3,184 to 4,962 s each on 4 vCPUs (AMD EPYC, Intel Xeon).", "r²SCAN relaxation, 128 runs (164 atoms): 120 to 1,260 s each on 16 vCPUs (AMD EPYC, Intel Xeon).", "HSE06 single point, 4 runs (164 atoms): 461 to 1,024 s each on 16 vCPUs (AMD EPYC, Intel Xeon)."]}